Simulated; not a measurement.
{"formula": "Th2N3H", "space_group": "P3m1", "property": "relaxed structure and formation energy", "method": {"name": "r²SCAN", "program": "our DFT code", "known_error": "On compounds other than oxides and halides in our tests, it missed measured formation enthalpies by 0.06 eV per atom and volumes by 1.6% on average. Its competing phases and elements may have used any of our builds. Put on one zero, their energies agreed within 0.13 meV per atom in nine of ten, but about one magnetic run in fifty ended in another state."}, "notes": ["A learned potential took the relaxation's first steps, and DFT finished it. No distortion of lower symmetry was looked for, except any that an order of spins or orbitals brings, so the crystal may be unstable against one.", "The values with spin–orbit coupling rest on a further run, with no atom moved. All the others leave it out. In our tests on ThN and ThTe, the coupling raised the formation energy by 0.01 eV per atom in our DFT code, but by 0.06 and 0.03 in VASP.", "The hull is built from a list of measured and predicted phases of these elements, in the same method. Most of those were relaxed by a learned potential and then loosely by DFT, which in a few left the potential's cell as it was.", "In our tests the cohesive energies of Th to Cm missed by up to 1 eV per atom.", "A label such as Th1 counts that element's sites, in the structure's order.", "The formation energy is relative to fcc Th, N₂ molecules and H₂ molecules.", "Our list of phases has no other structure of this formula, so none was compared.", "The relaxed crystal is itself among the listed phases, one from the Materials Project.", "Thorium has no stable isotope, so this crystal is radioactive.", "The gap in r²SCAN is typically 20 to 30% too narrow, by our tests."], "values": {"formation_energy_eV_per_atom": -1.501, "energy_above_hull_meV_per_atom": 24, "cohesive_energy_eV_per_atom": 6.27, "band_gap_eV": 1.78, "gap_is_direct": false, "least_direct_gap_eV": 1.9, "density_g_per_cm3": 9.8, "volume_Å3_per_atom": 14.33, "magnetic_order": "none", "formation_energy_with_spin_orbit_eV_per_atom": -1.499, "band_gap_with_spin_orbit_eV": 1.68, "least_direct_gap_with_spin_orbit_eV": 1.77, "dimensions_of_bonding": 3, "is_polar": true, "nearest_neighbours_Å": {"N–H": 1.02, "Th–N": 2.31}, "neighbours": {"Th1": "7 N (1 at 2.31, 3 at 2.37 and 3 at 2.91 Å) and 12 Th (3 at 3.75, 3 at 3.96 and 6 at 4.02 Å)", "Th2": "7 N (3 at 2.40, 1 at 2.45 and 3 at 2.73 Å) and 12 Th (3 at 3.75, 3 at 3.96 and 6 at 4.02 Å)", "N1": "4 Th (1 at 2.31 and 3 at 2.40 Å)", "N2": "4 Th (3 at 2.37 and 1 at 2.45 Å)", "N3": "1 H at 1.02 Å and 6 Th (3 at 2.73 and 3 at 2.91 Å)", "H": "1 N at 1.02 Å, facing 3 N at 2.63 Å (N–H···N 118°)"}, "lowest_mixture_of_other_formulas": [{"formula": "Th3N4", "space_group": "R-3m", "share_of_atoms": 0.583, "formation_energy_eV_per_atom": -1.84, "structure_is_from": "the Materials Project"}, {"formula": "Th(NH2)N", "space_group": "P2_1/c", "share_of_atoms": 0.417, "formation_energy_eV_per_atom": -1.084, "structure_is_from": "our own calculations"}], "energy_above_that_mixture_meV_per_atom": 24}, "measured": ["Measured on Th2N2(NH) (monoclinic): density 9.88 g/cm³ (powder, directly measured, not X-ray)."], "structure": {"cell": {"a": 4.016, "c": 6.156}, "sites": [["Th", "1a", 0, 0, 0], ["Th", "1b", "1/3", "2/3", 0.4784], ["N", "1a", 0, 0, 0.3745], ["N", "1b", "1/3", "2/3", 0.0798], ["N", "1c", "2/3", "1/3", 0.7132], ["H", "1c", "2/3", "1/3", 0.8796]], "relaxed_in": "r²SCAN", "before_relaxation": {"source": "a calculated one from the Materials Project", "space_group": "P3m1", "cell": {"a": 4.022, "c": 6.163}, "sites": [["Th", "1a", 0, 0, 0], ["Th", "1b", "1/3", "2/3", 0.4788], ["N", "1a", 0, 0, 0.3744], ["N", "1b", "1/3", "2/3", 0.08], ["N", "1c", "2/3", "1/3", 0.7118], ["H", "1c", "2/3", "1/3", 0.8799]]}}, "notes_on_the_results": {"notes": ["Through its 7 N, each Th shares edges with 12 Th, and corners with 3 Th.", "No moments survive from a start with parallel spins.", "The band gap is indirect, from K to Γ. The least direct gap lies at K."]}, "run_times": {"relaxation_and_ground_state": ["Our DFT code, r²SCAN single point, 3 runs (6 atoms): from 6 s (100 k-points) to 13 s (144 k-points, spin-polarised) on 4 vCPUs (Intel Xeon), summing to 29 s.", "Our DFT code, r²SCAN relaxation (6 atoms, 144 k-points, 7 steps): 10 s on 4 vCPUs (Intel Xeon 6975P-C).", "Our DFT code, r²SCAN single point with band energies, 2 runs (6 atoms, 144 k-points): 7 s (bands at 17 k-points) and 11 s (bands at 104 k-points) on 4 vCPUs (Intel Xeon).", "Our DFT code, r²SCAN+SOC single point with band energies (6 atoms, 100 k-points, bands at 10 k-points): 14 s on 4 vCPUs (Intel Xeon).", "Together these used 4.7 vCPU-minutes."]}}